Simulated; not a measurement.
{"formula": "TaMnFeGe", "space_group": "F-43m", "property": "elastic stiffness", "method": {"name": "r²SCAN, from the stresses under strains of about 1% with the atoms relaxed, at 0 K", "program": "dft", "known_error": "In our tests of r²SCAN on semiconductors and insulators without moments, the bulk modulus was typically 6% from the measured one (167 crystals), and the shear modulus 4%, mostly too high (57)."}, "notes": ["The constants are the independent ones, in Voigt's notation.", "The first three moduli are a polycrystal's, as Hill's means of Reuss's and Voigt's bounds, and they give the sound speeds and the Debye temperature. The hydrostatic bulk modulus is a single crystal's, in the limit of zero pressure. The minimum conductivity is Cahill's estimate of what vibrations alone would carry in the same solid fully disordered, at high temperature, and isn't the crystal's.", "An elastically stable crystal can still have unstable vibrations.", "The values leave out spin–orbit coupling.", "The remaining notes are on the crystal's structure and ground state.", "r²SCAN puts the magnetic metals Cr, Fe and Co too low in energy beside many of their compounds, so one that has been made can seem unstable, most of all where that element is among its competing phases.", "In an intermetallic compound, boride, carbide or silicide of a transition metal, the gap in r²SCAN can be too wide as well as too narrow."], "values": {"bulk_modulus_GPa": 253, "shear_modulus_GPa": 138, "young_modulus_GPa": 349, "poisson_ratio": 0.27, "elastically_stable": true, "elastic_constants_GPa": {"C11": 437, "C12": 160, "C44": 137}, "density_g_per_cm3": 12.0, "hydrostatic_bulk_modulus_GPa": 253, "bulk_modulus_bounds_GPa": [253, 253], "shear_modulus_bounds_GPa": [138, 138], "universal_anisotropy_index": 0.0, "bulk_over_shear_modulus": 1.83, "young_moduli_along_x_y_z_GPa": [351, 351, 351], "linear_compressibilities_along_x_y_z_per_TPa": [1.32, 1.32, 1.32], "longitudinal_sound_speed_km_per_s": 6.04, "transverse_sound_speed_km_per_s": 3.39, "mean_sound_speed_km_per_s": 3.78, "debye_temperature_K": 482, "minimum_lattice_thermal_conductivity_W_per_m_K": 1.3}, "structure": {"cell": {"a": 5.872}, "sites": [["Ta", "4a", 0, 0, 0], ["Mn", "4c", 0.25, 0.25, 0.25], ["Fe", "4d", 0.75, 0.75, 0.75], ["Ge", "4b", 0.5, 0.5, 0.5]], "relaxed_in": "r²SCAN", "starting_structure": "a calculated one from the Open Quantum Materials Database"}, "ground_state": {"method": "r²SCAN", "program": "dft", "energy_above_hull_meV_per_atom": 171, "magnetic_order": "none"}, "run_times": {"this_property": ["r²SCAN relaxation in a fixed cell for the elastic constants, 2 runs (4 atoms, 1,024 k-points, 3 steps): 22 to 26 s each on 4 vCPUs (AMD EPYC)."]}}